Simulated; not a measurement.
{"material": "amorphous SiO₂/largely crystalline HfO₂ with an oxide layer of 50% Tm and 50% Y", "family": "dipole layers between amorphous silica and largely crystalline hafnia", "design": {"dopant": "Y", "codopant": "Tm", "share": 50}, "added_cations_1e14_per_cm2": {"Tm": 3.63, "Y": 3.63}, "method": "Learned potentials made this structure. NEP89 quenched the two films, and PET-MAD relaxed them, and then, with every mass set to 25 u, melted the middle of the stack at 5000 K, held it at 3200 K for 4.5 ps, cooled it to 1400 K in 9 ps and then to 100 K, and relaxed it. r²SCAN in our DFT code at 500 eV (PAW, Γ point, dipole correction) then relaxed it for up to 12 steps, towards 0.12 eV/Å. Atoms tagged 0 stayed where the potentials put them, and those tagged 2 moved as one body. The undoped stacks' and crystalline oxides' values were calculated beforehand in our DFT code, with the same PAW files. A threshold shift is the vacuum step of a blank, which is the same stack with a layer of HfO₂, less this stack's. The learned potential is poor for open 4f shells, so it melted Lu in place of Tm, and only the DFT relaxation tells the two apart. There Tm is trivalent, with its 4f electrons held in the core, so their levels are left out of the gap.", "check_against_measurements": "This method missed its check: for six elements, differences between mean shifts were 0.32 V off, where 0.25 was allowed and predicting no change gives 0.44. That supports a large change's direction, and not its size. The other quantities are unchecked. No measured shift was compared for Tm. Measured with Y alone, in other stacks: −0.14 V for 0.1 nm of its oxide, and −0.22 V for 0.7 nm (Zheng et al., IEEE Transactions on Electron Devices, 2022).", "limits": "There is no silicon channel, gate metal or fixed charge, and the layer was put at the interface by hand. The potentials have no explicit long-range electrostatics. PET-MAD's energies favour large dipoles more than r²SCAN's do, so it probably exaggerates differences between layers. The slab's free faces can set its gap. The melt's height is fixed by an assumed volume for each oxide, which the added thickness mostly repeats.", "note": "This is one small glass. Its step scatters from glass to glass by 0.6 to 1.2 V, depending on the layer, so only the mean of many is a prediction. A state's shares are as our DFT code divides it among the atoms, and another division would give other shares.", "caution": "Some of these results are doubtful; see the notes after them.", "zero_of_the_shifts": "The blank only adds HfO₂ to HfO₂, which should shift nothing, yet its vacuum step lies 0.26 ± 0.05 V from that of the stack with no layer, for an unknown cause. So the zero of these shifts is unsure by about that much, and those from the blank were mostly more negative than the measured ones.", "threshold_shift_of_all_cells_V": {"mean": -0.305, "standard_error": 0.077, "cells": 127, "mean_from_the_stack_with_no_layer": -0.043}, "r2SCAN": {"vacuum_step_hafnia_less_silica_eV": -0.273, "slab_gap_eV": 4.039, "highest_filled_state_shares": {"O": 0.96, "Si": 0.02, "Hf": 0.01, "Y": 0.0, "Tm": 0.01}, "lowest_empty_state_shares": {"O": 0.7, "Si": 0.27, "Hf": 0.0, "Y": 0.01, "Tm": 0.01}, "threshold_shift_V": -1.588, "largest_force_left_eV_per_angstrom": 0.1, "dopants": {"Tm": {"effective_coordination_number": 5.47, "oxygen_bond_angstrom": 2.22, "share_of_its_oxygens_on_Si": 0.57, "share_of_its_oxygens_on_Hf": 0.48}, "Y": {"effective_coordination_number": 5.32, "oxygen_bond_angstrom": 2.261, "share_of_its_oxygens_on_Si": 0.59, "share_of_its_oxygens_on_Hf": 0.41}}, "Si_O_Si_bridges": 39, "oxygens_on_one_Si": 17, "O_O_bonds": 0}, "structure_from_the_learned_potentials": {"cell_angstrom": [10.5, 10.5, 29.0], "elements": "O O O O Si O Si O O O O O Si O O Si Si Si O Si Si O O O Si O Si O O Si O O O Si O O O O O Si Si O O Si O O O O O Si Si O O O O O O Si Si O Si O O O Si Si O O Si O O Si O Hf Hf O O O O O O O O O O O O Hf O O Hf Hf O O O Hf Hf O O Hf O Hf Hf O Hf Hf Hf Hf O O Hf O Hf O O O O O O O O O O Hf O O O O Hf Hf Hf Hf O O O O Hf O Hf O O Hf O O O O O Y Tm Tm O O O O O O Y O Tm O Y O Y Tm", "tags": "01001111001000010100011011110001001000001110110010001011111100011010110121211222221112211222122211121112112111222212111121112122211212222221211111111111111111111111", "positions_angstrom": [[7.958, 3.794, 7.585], [6.359, 8.686, 9.905], [5.118, 6.359, 5.284], [9.864, 5.05, 6.034], [3.073, 9.236, 9.632], [0.517, 2.948, 9.452], [3.055, 3.404, 11.204], [5.545, 9.868, 12.112], [9.252, 0.925, 7.736], [0.346, 1.408, 5.603], [3.409, 4.77, 12.123], [6.62, 9.999, 7.598], [1.799, 3.466, 8.547], [5.679, 4.941, 7.373], [5.818, 0.955, 5.426], [7.129, 8.148, 16.037], [1.825, 1.175, 6.28], [5.412, 8.462, 11.272], [1.164, 7.209, 6.491], [4.845, 2.131, 5.976], [5.746, 4.946, 5.741], [6.326, 3.593, 9.675], [1.179, 5.142, 13.626], [1.703, 10.051, 6.286], [0.206, 3.138, 11.023], [5.892, 7.096, 11.929], [9.173, 5.734, 11.64], [7.799, 5.025, 12.036], [5.318, 7.782, 7.614], [0.31, 5.913, 7.065], [3.46, 8.271, 5.94], [1.648, 2.842, 11.744], [8.858, 8.914, 8.765], [5.643, 9.071, 8.548], [2.055, 9.898, 10.706], [2.117, 8.838, 8.365], [7.311, 4.863, 5.276], [4.976, 3.59, 5.224], [1.847, 2.175, 7.568], [2.095, 8.552, 6.766], [9.583, 7.553, 9.374], [0.223, 0.822, 13.715], [7.703, 0.673, 9.852], [9.296, 1.217, 6.106], [9.491, 6.611, 12.959], [2.965, 3.837, 9.593], [4.357, 10.012, 8.865], [9.771, 6.56, 8.091], [10.29, 4.688, 11.162], [6.4, 3.652, 8.057], [5.002, 7.804, 6.014], [8.697, 2.614, 5.53], [0.407, 7.941, 10.251], [8.28, 0.032, 5.557], [10.071, 10.006, 11.576], [6.43, 2.757, 12.876], [3.201, 6.851, 13.916], [8.379, 10.439, 8.681], [9.608, 0.744, 12.556], [1.137, 7.489, 15.554], [6.719, 10.214, 5.961], [3.318, 1.574, 5.703], [5.481, 2.404, 7.486], [9.629, 2.117, 11.648], [0.831, 9.022, 11.413], [8.514, 4.124, 6.088], [4.331, 2.487, 11.295], [6.064, 8.851, 5.336], [2.736, 5.256, 13.607], [8.687, 6.738, 10.414], [1.253, 4.799, 7.798], [2.034, 7.978, 14.268], [6.216, 2.462, 21.952], [9.066, 9.389, 19.62], [7.681, 2.46, 23.345], [2.821, 8.023, 18.696], [10.289, 7.703, 20.101], [0.963, 5.963, 21.955], [0.964, 9.467, 21.952], [0.966, 2.466, 21.962], [8.939, 9.476, 21.754], [3.727, 7.716, 23.711], [4.65, 2.38, 17.906], [9.999, 2.403, 18.098], [2.554, 0.412, 19.419], [6.533, 4.208, 23.774], [3.69, 9.477, 21.756], [1.928, 0.582, 14.696], [9.849, 5.961, 17.886], [3.726, 4.214, 23.722], [5.103, 7.711, 22.245], [7.686, 5.96, 23.344], [4.995, 10.021, 17.836], [1.288, 7.715, 23.764], [8.942, 2.464, 21.763], [5.097, 0.713, 22.244], [0.557, 4.273, 18.31], [7.855, 7.941, 19.225], [4.565, 4.162, 20.024], [10.347, 0.716, 22.247], [6.264, 8.337, 14.573], [5.828, 4.198, 18.27], [4.086, 9.449, 19.459], [6.539, 7.711, 23.77], [3.589, 6.204, 19.509], [6.432, 0.805, 17.542], [7.686, 9.464, 23.341], [3.684, 2.213, 19.674], [10.153, 0.799, 20.145], [1.63, 1.126, 16.551], [2.436, 5.963, 23.341], [6.213, 9.462, 21.955], [2.434, 2.464, 23.349], [8.973, 4.215, 23.718], [2.021, 2.849, 18.707], [1.282, 0.713, 23.773], [0.014, 9.564, 18.129], [8.643, 4.16, 14.898], [4.884, 7.692, 20.155], [7.852, 0.402, 19.02], [8.973, 0.712, 23.719], [1.706, 5.711, 19.134], [9.787, 4.171, 20.047], [8.731, 6.207, 19.598], [6.53, 0.713, 23.77], [5.011, 0.75, 20.176], [3.724, 0.716, 23.718], [1.285, 4.217, 23.776], [10.351, 7.716, 22.242], [8.721, 2.311, 19.613], [0.903, 0.893, 18.382], [10.35, 4.212, 22.25], [7.337, 9.76, 16.342], [8.94, 5.966, 21.758], [8.978, 7.717, 23.711], [3.693, 5.96, 21.758], [2.435, 9.467, 23.339], [3.691, 2.468, 21.763], [5.098, 4.209, 22.249], [4.165, 5.451, 17.755], [6.214, 5.959, 21.959], [6.878, 3.505, 14.708], [6.157, 7.262, 16.932], [6.474, 1.614, 15.639], [7.152, 2.649, 18.417], [8.095, 0.462, 13.04], [3.308, 1.848, 14.586], [3.038, 3.116, 16.337], [0.9, 7.576, 17.943], [4.877, 6.127, 15.683], [8.412, 7.308, 15.468], [1.127, 4.34, 16.449], [7.138, 5.152, 19.334], [6.024, 5.299, 13.99], [5.908, 4.3, 16.304], [1.297, 8.378, 12.828], [6.227, 1.429, 11.219], [3.923, 8.184, 10.552], [7.407, 6.81, 13.506], [2.813, 9.324, 14.703], [10.181, 5.66, 15.105], [3.524, 4.578, 14.835], [5.78, 4.642, 11.682], [6.491, 10.45, 14.255]]}, "structure_after_r2SCAN": {"cell_angstrom": [10.5, 10.5, 29.0], "elements": "O O O O Si O Si O O O O O Si O O Si Si Si O Si Si O O O Si O Si O O Si O O O Si O O O O O Si Si O O Si O O O O O Si Si O O O O O O Si Si O Si O O O Si Si O O Si O O Si O Hf Hf O O O O O O O O O O O O Hf O O Hf Hf O O O Hf Hf O O Hf O Hf Hf O Hf Hf Hf Hf O O Hf O Hf O O O O O O O O O O Hf O O O O Hf Hf Hf Hf O O O O Hf O Hf O O Hf O O O O O Y Tm Tm O O O O O O Y O Tm O Y O Y Tm", "tags": "01001111001000010100011011110001001000001110110010001011111100011010110121211222221112211222122211121112112111222212111121112122211212222221211111111111111111111111", "positions_angstrom": [[7.958, 3.794, 7.585], [6.334, 8.68, 9.91], [5.118, 6.359, 5.284], [9.864, 5.05, 6.034], [3.055, 9.262, 9.622], [0.493, 2.938, 9.407], [3.002, 3.333, 11.19], [5.443, 9.855, 12.08], [9.252, 0.925, 7.736], [0.346, 1.408, 5.603], [3.372, 4.71, 12.074], [6.62, 9.999, 7.598], [1.799, 3.466, 8.547], [5.679, 4.941, 7.373], [5.818, 0.955, 5.426], [7.042, 8.17, 15.957], [1.825, 1.175, 6.28], [5.348, 8.456, 11.247], [1.164, 7.209, 6.491], [4.845, 2.131, 5.976], [5.746, 4.946, 5.741], [6.298, 3.57, 9.663], [1.114, 5.114, 13.508], [1.703, 10.051, 6.286], [0.147, 3.136, 10.966], [5.828, 7.086, 11.877], [9.141, 5.729, 11.577], [7.761, 5.039, 11.964], [5.318, 7.782, 7.614], [0.31, 5.913, 7.065], [3.46, 8.271, 5.94], [1.57, 2.81, 11.706], [8.858, 8.914, 8.765], [5.643, 9.071, 8.548], [2.019, 9.953, 10.662], [2.117, 8.838, 8.365], [7.311, 4.863, 5.276], [4.976, 3.59, 5.224], [1.847, 2.175, 7.568], [2.095, 8.552, 6.766], [9.575, 7.556, 9.36], [0.034, 0.801, 13.629], [7.647, 0.678, 9.802], [9.296, 1.217, 6.106], [9.469, 6.624, 12.877], [2.948, 3.836, 9.596], [4.357, 10.012, 8.865], [9.771, 6.56, 8.091], [10.253, 4.695, 11.073], [6.4, 3.652, 8.057], [5.002, 7.804, 6.014], [8.697, 2.614, 5.53], [0.406, 7.947, 10.213], [8.28, 0.032, 5.557], [9.98, 10.04, 11.43], [6.342, 2.816, 12.767], [3.106, 6.874, 13.757], [8.383, 10.437, 8.681], [9.467, 0.749, 12.432], [1.075, 7.517, 15.424], [6.719, 10.214, 5.961], [3.318, 1.574, 5.703], [5.481, 2.404, 7.486], [9.526, 2.142, 11.558], [0.771, 9.083, 11.333], [8.514, 4.124, 6.088], [4.222, 2.352, 11.24], [6.064, 8.851, 5.336], [2.664, 5.262, 13.507], [8.654, 6.753, 10.374], [1.253, 4.799, 7.798], [1.981, 8.021, 14.162], [6.014, 2.516, 21.729], [8.88, 9.44, 19.4], [7.479, 2.514, 23.122], [2.64, 8.065, 18.486], [10.116, 7.751, 19.874], [0.761, 6.017, 21.732], [0.762, 9.521, 21.729], [0.764, 2.52, 21.738], [8.737, 9.53, 21.531], [3.525, 7.77, 23.488], [4.478, 2.433, 17.699], [9.814, 2.452, 17.88], [2.361, 0.464, 19.215], [6.331, 4.262, 23.551], [3.488, 9.531, 21.532], [1.798, 0.571, 14.512], [9.685, 5.979, 17.664], [3.524, 4.268, 23.498], [4.901, 7.765, 22.022], [7.484, 6.013, 23.12], [4.784, 10.052, 17.611], [1.086, 7.769, 23.541], [8.74, 2.517, 21.539], [4.895, 0.767, 22.021], [0.391, 4.308, 18.115], [7.68, 7.972, 19.048], [4.371, 4.213, 19.827], [10.145, 0.77, 22.024], [6.132, 8.289, 14.508], [5.668, 4.245, 18.117], [3.88, 9.494, 19.244], [6.337, 7.764, 23.547], [3.411, 6.253, 19.31], [6.226, 0.855, 17.401], [7.484, 9.518, 23.118], [3.494, 2.255, 19.463], [9.969, 0.854, 19.926], [1.495, 1.123, 16.352], [2.234, 6.017, 23.118], [6.011, 9.516, 21.732], [2.232, 2.518, 23.126], [8.771, 4.268, 23.495], [1.846, 2.879, 18.476], [1.08, 0.767, 23.55], [-0.169, 9.619, 17.92], [8.543, 4.234, 14.766], [4.698, 7.751, 19.939], [7.656, 0.451, 18.857], [8.771, 0.766, 23.496], [1.541, 5.75, 18.921], [9.648, 4.214, 19.846], [8.564, 6.244, 19.384], [6.328, 0.767, 23.547], [4.832, 0.802, 19.939], [3.522, 0.77, 23.494], [1.083, 4.271, 23.553], [10.149, 7.77, 22.019], [8.541, 2.374, 19.4], [0.714, 0.941, 18.171], [10.148, 4.266, 22.027], [7.19, 9.792, 16.229], [8.738, 6.019, 21.535], [8.776, 7.771, 23.488], [3.491, 6.014, 21.535], [2.233, 9.521, 23.116], [3.489, 2.522, 21.54], [4.896, 4.263, 22.026], [4.041, 5.524, 17.572], [6.012, 6.012, 21.736], [6.791, 3.54, 14.609], [6.11, 7.254, 16.858], [6.334, 1.643, 15.494], [6.964, 2.679, 18.228], [7.937, 0.463, 12.87], [3.093, 1.907, 14.344], [2.857, 3.114, 16.154], [0.716, 7.625, 17.769], [4.802, 6.208, 15.548], [8.353, 7.397, 15.363], [0.991, 4.351, 16.26], [7.019, 5.105, 19.215], [5.95, 5.314, 13.866], [5.874, 4.395, 16.18], [1.201, 8.479, 12.769], [6.175, 1.436, 11.169], [3.864, 8.178, 10.528], [7.372, 6.811, 13.427], [2.788, 9.351, 14.592], [10.112, 5.68, 14.985], [3.459, 4.629, 14.752], [5.734, 4.672, 11.612], [6.344, 10.427, 14.169]]}, "notes_on_the_results": {"known_limit": "Where our DFT code holds a lanthanide's 4f shell in the core, it uses pslibrary's PAW files with an added f projector. That projector was set by agreement with VASP, so a repeat in VASP isn't wholly independent. "}, "run_times": ["melt and quench of 2 cells with the learned potential PET-MAD, 64 runs (164 atoms): 2,358 to 5,002 s each on 4 vCPUs (AMD EPYC, Intel Xeon).", "r²SCAN relaxation in our DFT code, 128 runs (164 atoms): 153 to 1,364 s each on 16 vCPUs (AMD EPYC, Intel Xeon).", "HSE06 single point in our DFT code, 4 runs (164 atoms): 832 to 1,126 s each on 16 vCPUs (AMD EPYC, Intel Xeon)."]}